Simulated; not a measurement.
{"formula": "WMo3Te4Se4", "space_group": "P3m1", "property": "refractive index and optical absorption", "method": {"name": "r²SCAN+rVV10 by independent particles, moved to HSE06's gap, without excitons, local fields, phonons or spin–orbit coupling", "program": "dft", "known_error": "In our test on PbTe, whose gap spin–orbit coupling nearly closes, this method falsely made it a solar cell of 28% efficiency."}, "notes": ["Local fields would lower the index and the absorption most for light polarised perpendicular to its layers. In our tests on four layered semiconductors, that index less the one within the layers was 0.2 to 0.6 too high, so a large birefringence may be half the real one, and a small one many times too small or of the wrong sign. If p, d or f levels of W and Te form a band edge, spin–orbit coupling mixes them, which can brighten a weak or forbidden transition, though not one that parity forbids, and can shrink the spread between polarisations.", "The remaining notes are on the crystal's structure and ground state.", "The ground state's two gaps alone don't show whether spin–orbit coupling has inverted the bands.", "With spin–orbit coupling a gap in r²SCAN+rVV10 is usually too narrow, unless the bands are inverted, so it needn't be nearer the real one than the gap without."], "caution": "Some of these results are doubtful; see the notes after them.", "values": {"refractive_index_at_long_wavelengths": 3.83, "electronic_permittivity": 14.7, "refractive_index_at_589_nm": 4.64, "refractive_index_at_589_nm_by_polarisation": {"across c": 4.98, "along c": 3.92}, "birefringence_at_long_wavelengths": 0.804, "birefringence_at_589_nm": 1.057, "abbe_number": null, "onset_of_direct_absorption_at_1_per_μm_eV": 1.44, "onset_above_band_gap_eV": 0.81, "onset_of_direct_absorption_at_10_per_μm_eV": 1.62, "direct_absorption_at_589_nm_per_μm": 23, "efficiency_of_an_ideal_solar_cell_0.5_μm_thick_by_direct_absorption_percent": 10.5}, "structure": {"cell": {"a": 3.419, "c": 27.312}, "sites": [["W", "1a", 0, 0, 0], ["Mo", "1a", 0, 0, 0.4857], ["Mo", "1b", "1/3", "2/3", 0.2498], ["Mo", "1b", "1/3", "2/3", 0.7355], ["Te", "1a", 0, 0, 0.6681], ["Te", "1a", 0, 0, 0.8029], ["Te", "1b", "1/3", "2/3", 0.0677], ["Te", "1b", "1/3", "2/3", 0.9323], ["Se", "1a", 0, 0, 0.1904], ["Se", "1a", 0, 0, 0.3091], ["Se", "1b", "1/3", "2/3", 0.4264], ["Se", "1b", "1/3", "2/3", 0.5451]], "relaxed_in": "r²SCAN+rVV10", "starting_structure": "a calculated one from the Alexandria database"}, "ground_state": {"method": "r²SCAN+rVV10", "program": "dft", "energy_above_hull_meV_per_atom": 52, "magnetic_order": "none"}, "notes_on_the_results": {"notes": ["Spin–orbit coupling takes much of HSE06's gap, so this spectrum, which lacks it, may be far from the real one.", "Every transition is moved up by 0.23 eV, which makes the least direct gap 0.63 eV, as in HSE06. That is also its band gap.", "The transition across r²SCAN+rVV10's least direct gap, at K, is forbidden or nearly so: its Kane energy 2|p|²/m is under 0.01 eV. The first transition at that point whose mean Kane energy is 1 eV or more lies 0.83 eV higher.", "Direct absorption that is under 1 per μm, but can still matter in a thick piece, begins at the least direct gap of 0.63 eV.", "Some polarisation reaches 1 per μm at 1.44 eV, and at 1.63 eV all of them do, a spread of 0.19 eV. By axis, it is first reached at 1.44 eV across c and 1.63 eV along c.", "Up to 8 eV, the mean ε₂, smoothed, has peaks of 18 at 2.6 eV and 17 at 4.4 eV.", "Light of 589 nm lies above the direct gap, so the index there is the real part of a complex one, which we haven't tested and which can change fast with the wavelength. The mean index rises by 0.0144 from 656 to 486 nm, for an Abbe number of 254.0, which doesn't count, since the crystal absorbs at or near those wavelengths.", "Sunlight (AM1.5G) offers 61.3 mA/cm² above the band gap of 0.63 eV, of which a film 500 nm thick on a mirror, with no reflection at its front, absorbs 33.1. With only the radiative loss of a perfect absorber with that gap, a film's efficiency would be 10.5%.", "Spin–orbit coupling, which is left out, narrows the least direct gap by 0.31 eV, and may move the onsets by as much. A solar cell's efficiency could be far from this one.", "Spin–orbit coupling may invert these bands, which would make this spectrum's edge false.", "The onsets share the error of HSE06's gap. In our tests on 27 semiconductors to which it gave under 1 eV, HSE06 missed the measured gap by 0.2 eV on average.", "The remaining notes are on the crystal's structure and ground state.", "In r²SCAN+rVV10, a gap as narrow as this crystal's is often half the real one, or less."]}, "run_times": {"this_property": ["HSE06 single point with band energies (12 atoms, 64 k-points, bands at 2 k-points): 59 s on 16 vCPUs (AMD EPYC).", "HSE06 single point (12 atoms, 64 k-points): 81 s on 16 vCPUs (Intel Xeon).", "r²SCAN+rVV10 single point with independent-particle optics, 2 runs (12 atoms, 144 k-points): 80 s (1 k-point for the optics, 36 empty bands) and 12 min (72 empty bands) on 4 vCPUs (AMD EPYC).", "Together these used 89 vCPU-minutes."]}}